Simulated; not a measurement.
{"formula": "Ga2AsP", "space_group": "I-42d", "property": "surface energy and band edges", "of": {"face": "(1 1 0)", "termination": "Ga2AsP, with Ga2AsP at 1.97 Å beneath it as cut"}, "method": {"name": "r²SCAN on a slab, with HSE06 for the band edges that are marked so", "program": "dft", "known_error": "In our tests on ten faces, ionisation energies were on average 0.4 eV off in HSE06 and 0.8 in r²SCAN, and up to 1.1 and 1.7 too low (MgO), and seven faces' affinities 0.3 and 0.4 eV off on average, and up to 0.9 and 1.2; the surface energy is untested."}, "notes": ["The band edges are the crystal's own, and leave out the face's states in the gap.", "The cut breaks 4.6 Ga–As (2.45 Å) and 4.6 Ga–P (2.37 Å) bonds per nm², for the two new faces together.", "The slab is bare and stoichiometric. A learned potential (PET-OMat) chose its cut and starting positions, from which r²SCAN relaxed it, with its middle held. A reconstruction may have been missed.", "The remaining notes are on the crystal's structure and ground state.", "The gap in r²SCAN is typically 20 to 30% too narrow, by our tests."], "structure": {"cell": {"a": 5.558, "c": 11.104}, "sites": [["Ga", "8d", 0.2621, 0.25, 0.125], ["As", "4a", 0, 0, 0], ["P", "4b", 0, 0, 0.5]], "relaxed_in": "r²SCAN", "starting_structure": "a calculated one from the Alexandria database", "slab": {"atoms": 40, "thickness_A": 19.6, "surface_cell": {"a": 6.8, "b": 6.8, "gamma": 109.4}}}, "values": {"surface_energy_J_per_m2": 0.81, "ionisation_energy_eV": 5.3, "electron_affinity_eV": 3.65, "ionisation_energy_hse06_eV": 5.5, "electron_affinity_hse06_eV": 3.44, "gap_at_face_eV": 1.24, "empty_surface_states_below_conduction_bottom_eV": 0.41, "tensile_surface_stress_averaged_over_directions_N_per_m": 0.6, "outer_atoms_move_out_from_slab_middle_A": {"Ga": -0.43, "P": 0.18, "As": 0.25}}, "ground_state": {"method": "r²SCAN", "program": "dft", "energy_above_hull_meV_per_atom": 3, "magnetic_order": "none"}, "notes_on_the_results": {"notes": ["The remaining notes are on the crystal's structure and ground state.", "An estimate puts this formula's other structure higher. It rests on a stored DFT result in the DFT code's r²SCAN+rVV10, shifted by a fit to the scale of the DFT code's r²SCAN. Only the shift depends on a structure that a learned potential relaxed."]}, "run_times": {"this_property": ["The learned potential PET-OMat, first guess at the structure, which DFT may not use (8 atoms): 8 s on 4 vCPUs (Intel Xeon).", "The learned potential PET-OMat, screening and relaxations of candidate slabs, 3 runs (at most 128 atoms): from 45 s (1 face) to 3.4 min (13 faces) on 16 vCPUs (Intel Xeon), summing to 5.0 min.", "r²SCAN relaxation in a fixed cell, 6 runs (cell with vacuum): from 16 s (24 atoms, 9 k-points, 4 steps) to 87 s (72 atoms, 6 k-points, 6 steps) on 16 vCPUs (AMD EPYC), summing to 3.9 min.", "r²SCAN single point, 8 runs: from 12 s (8 atoms, 63 k-points) to 53 s (24 atoms, 16 k-points, cell with vacuum) on 4 vCPUs (AMD EPYC), summing to 3.5 min.", "r²SCAN single point, 4 runs (cell with vacuum): from 19 s (32 atoms, 16 k-points) to 53 s (72 atoms, 8 k-points) on 16 vCPUs (AMD EPYC), summing to 2.0 min.", "r²SCAN single point with band energies, 3 runs (cell with vacuum): from 46 s (32 atoms, 16 k-points, bands at 28 k-points) to 2.6 min (72 atoms, 8 k-points, bands at 18 k-points) on 16 vCPUs (AMD EPYC), summing to 4.2 min.", "r²SCAN single point with band energies (8 atoms, 75 k-points, bands at 1 k-point): 9 s on 4 vCPUs (AMD EPYC).", "HSE06 single point with band energies (8 atoms, 75 k-points, bands at 3 k-points): 24 s on 16 vCPUs (AMD EPYC).", "HSE06 single point, 3 runs (cell with vacuum): from 3.2 min (24 atoms, 4 k-points) to 44 min (48 atoms, 3 k-points) on 16 vCPUs (AMD EPYC), summing to 52 min.", "Together these used 18 vCPU-hours.", "These runs were for 3 cuts of its faces together."]}}